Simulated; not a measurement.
{"formula": "Mg2RhSi2", "space_group": "C2/m", "property": "electric field gradients and quadrupole couplings", "method": {"name": "r²SCAN", "program": "dft", "known_error": "In our tests on 74 crystals, 83 quadrupole couplings of various elements lay typically 10% from the measured ones, and within 25% four times in five, though small ones can be far off."}, "notes": ["The gradients are for atoms at rest. Vzz is the tensor's principal value of largest size. A coupling is the size of eQVzz/h, for the isotope's tabulated quadrupole moment Q (Stone, IAEA, INDC(NDS)-0833, 2021). A site's number counts its element's sites in the structure's order."], "caution": "Some of these results are doubtful; see the notes after them.", "values": {"sites": {"Mg1": {"Vzz_1e21_V_per_m2": -0.68, "asymmetry": 0.61, "Vzz_axis": "along a (towards a neighbouring Rh)", "isotope": "25Mg", "quadrupole_coupling_size_MHz": 3.28, "highest_NQR_line_MHz": 0.925}, "Mg2": {"Vzz_1e21_V_per_m2": 0.37, "asymmetry": 0.96, "Vzz_axis": "along b", "isotope": "25Mg", "quadrupole_coupling_size_MHz": 1.8, "highest_NQR_line_MHz": 0.479}, "Rh": {"Vzz_1e21_V_per_m2": -6.97, "asymmetry": 0.15}, "Si1": {"Vzz_1e21_V_per_m2": 2.56, "asymmetry": 0.34}, "Si2": {"Vzz_1e21_V_per_m2": -1.9, "asymmetry": 0.43}}}, "structure": {"cell": {"a": 9.809, "b": 4.048, "c": 9.502, "beta": 117.89}, "sites": [["Mg", "4i", 0.0045, 0, 0.18], ["Mg", "4i", 0.1927, 0, 0.6072], ["Rh", "4i", 0.2734, 0, 0.1344], ["Si", "4i", 0.3632, 0, 0.9411], ["Si", "4i", 0.4882, 0, 0.6177]], "relaxed_in": "r²SCAN", "starting_structure": "a calculated one from the Open Quantum Materials Database"}, "ground_state": {"method": "r²SCAN", "program": "dft", "energy_above_hull_meV_per_atom": 11, "magnetic_order": "none"}, "notes_on_the_results": {"notes": ["At Rh, Si1 and Si2, a coarser mesh of k-points may change the gradient by up to a quarter, or by 0.04 × 10²¹ V/m² where it is small.", "Where the asymmetry is near 1, Vzz's sign and axis say little."]}, "run_times": {"this_property": ["r²SCAN single point with electric field gradients, 2 runs (10 atoms): 13 s (1,200 k-points) and 26 s (2,400 k-points) on 16 vCPUs (AMD EPYC)."]}}